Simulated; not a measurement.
{"formula": "K2ZrSe2S", "space_group": "C2/c", "property": "Bader charges", "method": {"name": "r²SCAN+rVV10, with Bader's analysis of the density", "program": "our DFT code", "known_error": "In our tests on over 100 crystals, our DFT code's and VASP's mean charges of an element differed by 0.01 e in the median, and by about 0.3 e at most, in perchlorates, where our DFT code's match a calculation with all the electrons."}, "notes": ["A Bader charge is not an oxidation state: in a salt it's usually smaller, and in an alloy it also counts how the atoms share the space.", "Our own script averages the atoms' charges, and gives any maximum of the density on a bond between two like atoms of a non-metal or metalloid to those atoms.", "The remaining notes are on the crystal's structure and ground state.", "The gap in r²SCAN+rVV10 is typically 20 to 30% too narrow, by our tests."], "values": {"mean_charges_e": {"K": 0.82, "Zr": 2.01, "Se": -1.22, "S": -1.21}, "mean_basin_volumes_Å3": {"K": 22.9, "Zr": 14.6, "Se": 40.8, "S": 42.2}}, "structure": {"cell": {"a": 12.425, "b": 8.303, "c": 7.211, "beta": 98.04}, "sites": [["K", "8f", 0.155, 0.1536, 0.1799], ["Zr", "4e", 0, 0.5899, 0.25], ["Se", "8f", 0.1453, 0.4634, 0.5063], ["S", "4e", 0, 0.8709, 0.25]], "relaxed_in": "r²SCAN+rVV10", "starting_structure": "a calculated one from the Open Quantum Materials Database"}, "ground_state": {"method": "r²SCAN+rVV10", "program": "our DFT code", "energy_above_hull_meV_per_atom": 36, "magnetic_order": "none"}, "run_times": {"this_property": ["Our DFT code, r²SCAN+rVV10 single point with Bader charges (12 atoms, 5×5×5 k-mesh): 17 s on 16 vCPUs (Intel Xeon)."]}}